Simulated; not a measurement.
{"formula": "TlCuAsSe3", "space_group": "P2_1/m", "property": "Bader charges", "method": {"name": "r²SCAN+rVV10, with Bader's analysis of the density", "program": "our DFT code", "known_error": "In our tests on over 100 crystals, our DFT code's and VASP's mean charges of an element differed by 0.01 e in the median, and by about 0.3 e at most, in perchlorates, where our DFT code's match a calculation with all the electrons."}, "notes": ["Sites are numbered by element in the order of the structure's list, and are given only where an element's atoms differ by 0.05 e or more.", "A Bader charge is not an oxidation state: in a salt it's usually smaller, and in an alloy it also counts how the atoms share the space.", "Our own script averages the atoms' charges, and gives any maximum of the density on a bond between two like atoms of a non-metal or metalloid to those atoms.", "Electrons between the atoms, as in an electride, count as an atom's unless the density has a maximum there.", "The values leave out spin–orbit coupling."], "structure": {"cell": {"a": 8.771, "b": 3.825, "c": 9.039, "beta": 108.45}, "sites": [["Tl", "2e", 0.1967, 0.25, 0.2393], ["Cu", "2e", 0.0719, 0.25, 0.5808], ["As", "2e", 0.6667, 0.25, 0.131], ["Se", "2e", 0.1219, 0.25, 0.8646], ["Se", "2e", 0.5394, 0.25, 0.8385], ["Se", "2e", 0.7793, 0.25, 0.4609]], "relaxed_in": "r²SCAN+rVV10", "starting_structure": "a calculated one from the Alexandria database"}, "values": {"mean_charges_e": {"Tl": 0.57, "Cu": 0.4, "As": 0.66, "Se": -0.54}, "charges_of_unlike_sites_e": {"Se1": -0.58, "Se2": -0.49, "Se3": -0.56}, "mean_basin_volumes_Å3": {"Tl": 28.7, "Cu": 12.7, "As": 16.7, "Se": 28.2}}, "ground_state": {"method": "r²SCAN+rVV10", "program": "our DFT code", "energy_above_hull_meV_per_atom": 49, "magnetic_order": "none"}, "run_times": {"this_property": ["Our DFT code, r²SCAN+rVV10 single point with Bader charges (12 atoms, 330 k-points): 29 s on 16 vCPUs (Intel Xeon)."]}}